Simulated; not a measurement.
{"formula": "MgAl4VO8", "space_group": "R3m", "property": "altermagnetism and spin splitting", "method": {"name": "r²SCAN+U (U = 1 eV on V)", "program": "dft", "known_error": "Its classing of a given order agreed with a second analysis for all 137 antiferromagnets in our tests, so it is as sure as the calculated order and structure."}, "notes": ["The remaining notes are on the crystal's structure and ground state.", "In our tests on oxides, the gap in r²SCAN with a U missed measured ones by 0.5 eV on average, and was about as often too wide as too narrow.", "r²SCAN+U can choose the wrong magnetic order, or give one to a crystal that really has none."], "caution": "The crystal's structure or ground state is in some doubt; see the notes after the results.", "values": {"is_altermagnet": false, "largest_spin_moment_within_a_sphere_μB": 2.16}, "structure": {"cell": {"a": 5.707, "c": 14.285}, "sites": [["Mg", "3a", 0, 0, 0], ["Al", "3a", 0, 0, 0.2418], ["Al", "9b", 0.171, 0.829, 0.4548], ["V", "3a", 0, 0, 0.623], ["O", "3a", 0, 0, 0.3754], ["O", "3a", 0, 0, 0.8624], ["O", "9b", 0.1544, 0.8456, 0.7189], ["O", "9b", 0.1708, 0.8292, 0.1948]], "relaxed_in": "r²SCAN+U (U = 1 eV on V)", "starting_structure": "a calculated one from the Alexandria database"}, "ground_state": {"method": "r²SCAN+U", "program": "dft", "energy_above_hull_meV_per_atom": 70, "magnetic_order": "antiferromagnetic"}, "notes_on_the_results": {"notes": ["In the calculated order, spins are parallel out to 5.71 Å, and opposed in all of the V–V pairs at 5.79 Å and in all at 8.13 Å. The real crystal's pattern can be another.", "It isn't an altermagnet, since a translation takes one spin's atoms to the other's, which makes the two spins' bands the same at every k-point. None of the orders that were searched is one.", "The remaining notes are on the crystal's structure and ground state.", "The lowest calculated mixture of competing phases rests on the fitted energy of V, with which that metal's compounds are usually off by 0.1 eV for each of its atoms, and seldom by over 0.3. Alloys and other metal-rich compounds of V are left out in r²SCAN+U, and one of them might lower the mixture."]}}